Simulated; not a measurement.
{"formula": "Li4RuTcO6", "space_group": "C2", "property": "lattice thermal conductivity", "of": {"temperature_K": 600}, "method": {"name": "the phonons' Boltzmann equation with three-phonon, four-phonon and isotope scattering but none by spins, and wave-like tunnelling between branches, on forces from r²SCAN", "program": "The DFT code, phono3py 4.13 and FourPhonon 1.3, with our own scripts for the force constants", "known_error": "Our test against measurement left out runs that failed such a check."}, "notes": ["The crystal is taken as perfectly ordered, and any mixing of its elements on one kind of site, as in a solid solution, would usually lower the conductivity, and greatly if their masses differ widely.", "An element's sites are numbered in the order in which the structure lists them.", "Tc is taken as one isotope, and the defects that radioactive decay leaves in a real crystal, which lower its conductivity, are left out.", "Wavevectors q are in the reciprocal axes of the conventional cell.", "The remaining notes are on the crystal's structure and ground state.", "r²SCAN can choose the wrong magnetic order, or give one to a crystal that really has none."], "caution": "Some of these results are doubtful; see the notes after them.", "structure": {"cell": {"a": 5.156, "b": 8.41, "c": 5.201, "beta": 110.01}, "sites": [["Li", "2a", 0, 0, 0], ["Li", "2a", 0, 0.3312, 0], ["Li", "2a", 0, 0.6603, 0], ["Li", "2b", 0, 0.4973, 0.5], ["Ru", "2b", 0, 0.1505, 0.5], ["Tc", "2b", 0, 0.8448, 0.5], ["O", "4c", 0.2447, 0.6699, 0.7242], ["O", "4c", 0.25, 0.4959, 0.2389], ["O", "4c", 0.251, 0.3243, 0.7248]], "relaxed_in": "r²SCAN", "starting_structure": "a calculated one from the Open Quantum Materials Database"}, "values": {"conductivity_W_per_m_K": null}, "ground_state": {"method": "r²SCAN", "program": "dft", "energy_above_hull_meV_per_atom": 6, "magnetic_order": "antiferromagnetic"}, "notes_on_the_results": {"notes": ["The conductivity isn't settled, since the fitted force constants miss the cubic forces by 29.2%, where the limit is 25%. That is a failure of the fit, which in a magnet or a metal can come of the electrons changing their state as the atoms move.", "Its phonons' widths are on average 13.4% of their frequencies, where we trust this perturbation theory only up to 8%. Without four-phonon scattering, whose calculated rates are unsure once they are so high, the mean width would be 5.5%. The solution itself came to 1.71 W/(m K), as a mean over directions. That and the figures below may be far off, and count as no values. In our tests, crystals that were too anharmonic mostly came out at 0.4 to 0.9 times their measured conductivities, but CuI at 4 times. The force constants were fitted to the forces in 70 randomly displaced supercells, with Born charges found by perturbation theory with PBEsol+U, on the crystal as relaxed in that, with a U of 3.5 eV on Ru and 3.5 eV on Tc.", "By direction, the solution came to 1.98 W/(m K) along a, 1.77 along b and 1.38 along c.", "The forces are those of the antiferromagnetic state that was calculated, at 0 K. Its spins then have less symmetry than the crystal, so the fit averages the force constants over their domains, and misses the harmonic forces by 4.2%. Heat that the spins carry is left out, and so is their scattering of phonons. That scattering would lower the lattice's part, above all where the spins are disordered. In our test at 300 K, MnF₂, MnO and MnTe, and NiO and Fe₂O₃ with a U, came out at 0.7 to 1.4 times their measured conductivities, but Cr₂O₃ at 3.4 times.", "The heat capacity is 4.35 MJ/(m³ K). In displacements as large as classical thermal motion's, the cubic forces are 24% of the harmonic ones. The strongest bonds set that figure, which says little of a loosely held atom. Over all the modes, most of which carry little heat, the phonons' widths are on average 13.4% of their frequencies, and would be 5.5% without four-phonon scattering. Four-phonon collisions make 32% of the scattering of those that carry the heat.", "Half of the heat is carried by phonons below 91 cm⁻¹, and nine tenths below 424, in a spectrum that reaches 730. Half is carried by free paths of over 4.1 nm, in modes that hold 0.66% of the heat capacity. Half is carried by phonons that are faster than 3.8 km/s, and half by those that live longer than 0.96 ps. These medians follow whichever modes still carry the heat, so more scattering can raise them.", "By frequency, in steps of 100 cm⁻¹ from zero, the shares of the heat are 58, 24, 4, 4, 3 and 5%, with 3% above 600. By branch, counted from the lowest at each wavevector, the first 6 carry 18, 36, 25, 1, 1 and 1%, and the other 30 together 18%.", "These are the 8 modes with the largest shares of the heat on this mesh of 810 wavevectors, each with its number of equivalent wavevectors, its frequency, speed and lifetime, and their joint share: branch 3 at q = (1/9, 0, 0), ×2, 54 cm⁻¹, 6.8 km/s, 3.7 ps, 3.1%; branch 3 at q = (1/9, 1/5, −1/9), ×4, 77 cm⁻¹, 6.5 km/s, 2.0 ps, 2.7%; branch 3 at q = (0, 0, 1/9), ×2, 48 cm⁻¹, 6.2 km/s, 4.0 ps, 2.7%; branch 2 at q = (1/9, 0, −1/9), ×2, 39 cm⁻¹, 4.0 km/s, 8.8 ps, 2.6%; branch 1 at q = (1/9, 0, −1/9), ×2, 30 cm⁻¹, 4.1 km/s, 8.2 ps, 2.5%; branch 3 at q = (0, 1/5, 0), ×2, 58 cm⁻¹, 7.1 km/s, 2.3 ps, 2.3%; branch 3 at q = (1/9, 1/5, 0), ×4, 78 cm⁻¹, 6.6 km/s, 1.6 ps, 2.2%; branch 2 at q = (1/9, 1/5, 0), ×4, 49 cm⁻¹, 4.4 km/s, 2.7 ps, 1.7%. The modes nearest Γ also stand for the longer waves that the mesh misses, so their shares, and those of the lowest frequencies, depend on the mesh. The four-phonon rates are sampled at random, so the lifetime and share of a mode that is scattered mostly that way can be far off.", "It would be 42% higher without four-phonon scattering, the same with one isotope of each element, and the same by relaxation times, which treat every collision as resisting the flow. Tunnelling between modes gives 45% of it, or 0.76 W/(m K), which is left out of the shares of the heat above. Our own correction for the longest sound waves, which phono3py's mesh samples poorly, gives 7% of the conductivity. In grains of 100 nm, whose walls scatter every phonon, it is 1.64 W/(m K), or 96% as much. That includes 0.76 W/(m K) of tunnelling, which was calculated again with the walls' scattering added to the modes' widths. Of the heat in those grains, tunnelling aside, half is carried below 94 cm⁻¹ and nine tenths below 457, and the lowest three branches carry 77%. With tunnelling, the conductivity within such a grain is 1.88 W/(m K) along a, 1.72 along b and 1.30 along c. Tunnelling isn't calculated again for the mean values without four-phonon scattering and with one isotope of each element, but is held at 0.76 W/(m K).", "By the fitted force constants, the lowest optical mode at Γ is 123 cm⁻¹, with 93% of its kinetic energy on Li (46% on Li2 and 30% on Li3); and the lowest mode of the waves that double the cell, at q = (0, 0, 1/2), is 70 cm⁻¹, moving the atoms mostly along a, with 39% of its kinetic energy on Ru, 32% on Tc and 26% on O (10% on O3). A mode can be low because its atoms are heavy, so these shares needn't show which atom is held most loosely.", "At 600 K its phonons are strongly damped. Heat then also shifts their frequencies, which is left out, and can change the value by a third or more. This cell is nearly made up of copies of a smaller one, whose branches it folds together, so tunnelling's share isn't settled. In our test, on structures that a learned potential relaxed and with its forces, practically pure MgO, Si and AlN in cells of 16 to 64 atoms got 11 to 25% less conductivity than in their own cells, and up to 22% of it counted as tunnelling, against under 1%.", "A separate calculation of its harmonic spectrum, by frozen waves, found no imaginary mode at its own wavevectors.", "The remaining notes are on the crystal's structure and ground state.", "In its magnetic order, a distortion strains the crystal by up to 0.3% and shifts atoms by up to 0.03 Å, which is averaged out in the structure that is given.", "Without a U, the gap in r²SCAN of a compound with moments on an open d shell can be several times too narrow.", "The ground state leaves out spin–orbit coupling, which is strong on Ru, and can change or remove the moments, and with them the order and any gap."]}, "run_times": {"this_property": ["Drawing of randomly displaced supercells: 2 s on 4 vCPUs (AMD EPYC).", "r²SCAN single point, 74 runs (spin-polarised): from 19 s (72 atoms, 12 k-points) to 2.0 min (120 atoms, 18 k-points) on 16 vCPUs, summing to 77 min.", "PBEsol+U single point, 4 runs (24 atoms, spin-polarised): from 10 s (32 k-points, light settings) to 21 s (48 k-points) on 4 vCPUs (AMD EPYC), summing to 57 s.", "PBEsol+U single point (24 atoms, 210 k-points, spin-polarised): 42 s on 16 vCPUs (Intel Xeon).", "PBEsol+U search for the lowest filling of the orbitals, 2 runs (24 atoms, 18 k-points, spin-polarised, light settings): 8 to 40 s each on 4 vCPUs (AMD EPYC).", "PBEsol+U relaxation (24 atoms, 48 k-points, spin-polarised, 11 steps): 18 s on 16 vCPUs (AMD EPYC).", "PBEsol+U single point with band energies, 2 runs (24 atoms, 210 k-points, spin-polarised): 18 s (bands at 37 k-points) and 40 s (bands at 134 k-points) on 16 vCPUs.", "PBEsol+U DFPT permittivity and Born charges with their ground state (24 atoms, 108 k-points, further k-points of its own for the field's response, spin-polarised): 75 s on 16 vCPUs (Intel Xeon).", "phono3py and FourPhonon, phonon Boltzmann transport with three-phonon scattering and randomly sampled four-phonon processes, after a fit of force constants to given forces (12 atoms, 810 three-phonon q-points): 8.5 min on 16 vCPUs (Intel Xeon).", "Together these used 24 vCPU-hours."]}}